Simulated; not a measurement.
{"material": "amorphous SiO₂/largely crystalline HfO₂ with an oxide layer of 75% P and 25% Dy", "family": "dipole layers between amorphous silica and largely crystalline hafnia", "design": {"dopant": "Dy", "codopant": "P", "share": 75}, "added_cations_1e14_per_cm2": {"Dy": 1.81, "P": 5.44}, "method": "Learned potentials made this structure. NEP89 quenched the two films, and PET-MAD relaxed them, and then, with every mass set to 25 u, melted the middle of the stack at 5000 K, held it at 3200 K for 4.5 ps, cooled it to 1400 K in 9 ps and then to 100 K, and relaxed it. r²SCAN in our DFT code at 500 eV (PAW, Γ point, dipole correction) then relaxed it for up to 12 steps, towards 0.12 eV/Å. Atoms tagged 0 stayed where the potentials put them, and those tagged 2 moved as one body. The undoped stacks' and crystalline oxides' values were calculated beforehand in our DFT code, with the same PAW files. A threshold shift is the vacuum step of a blank, which is the same stack with a layer of HfO₂, less this stack's. The learned potential is poor for open 4f shells, so it melted Y in place of Dy, and only the DFT relaxation tells the two apart. There Dy is trivalent, with its 4f electrons held in the core, so their levels are left out of the gap. In trials with P alone, no chain of bonds joined the silica to the hafnia in 3 of 16 cells. The shift of such a cell is that of two separate faces with the oxide between them, and not of a bonded gate stack.", "check_against_measurements": "This method missed its check: for six elements, differences between mean shifts were 0.32 V off, where 0.25 was allowed and predicting no change gives 0.44. That supports a large change's direction, and not its size. The other quantities are unchecked. Measured with Dy alone, in other stacks: about −0.25 V from a 1 nm cap, of which an unknown share reached the interface (Van Elshocht et al., Journal of Vacuum Science and Technology B 27, 209, 2009). No measured shift was compared for P.", "limits": "There is no silicon channel, gate metal or fixed charge, and the layer was put at the interface by hand. The potentials have no explicit long-range electrostatics. PET-MAD's energies favour large dipoles more than r²SCAN's do, so it probably exaggerates differences between layers. The slab's free faces can set its gap. The melt's height is fixed by an assumed volume for each oxide, which the added thickness mostly repeats.", "note": "This is one small glass. Its step scatters from glass to glass by 0.6 to 1.2 V, depending on the layer, so only the mean of many is a prediction. A state's shares are as our DFT code divides it among the atoms, and another division would give other shares.", "caution": "Some of these results are doubtful; see the notes after them.", "zero_of_the_shifts": "The blank only adds HfO₂ to HfO₂, which should shift nothing, yet its vacuum step lies 0.26 ± 0.05 V from that of the stack with no layer, for an unknown cause. So the zero of these shifts is unsure by about that much, and those from the blank were mostly more negative than the measured ones.", "threshold_shift_of_all_cells_V": {"mean": -0.463, "standard_error": 0.103, "cells": 126, "mean_from_the_stack_with_no_layer": -0.189}, "r2SCAN": {"vacuum_step_hafnia_less_silica_eV": -1.594, "slab_gap_eV": 3.766, "highest_filled_state_shares": {"O": 0.94, "Si": 0.01, "Hf": 0.0, "P": 0.04, "Dy": 0.0}, "lowest_empty_state_shares": {"O": 0.38, "Si": 0.0, "Hf": 0.6, "P": 0.01, "Dy": 0.0}, "threshold_shift_V": 0.001, "largest_force_left_eV_per_angstrom": 0.087, "dopants": {"Dy": {"effective_coordination_number": 5.91, "oxygen_bond_angstrom": 2.294, "share_of_its_oxygens_on_Si": 0.15, "share_of_its_oxygens_on_Hf": 0.46}, "P": {"effective_coordination_number": 3.88, "oxygen_bond_angstrom": 1.539, "share_of_its_oxygens_on_Si": 0.13, "share_of_its_oxygens_on_Hf": 0.57}}, "Si_O_Si_bridges": 46, "oxygens_on_one_Si": 4, "O_O_bonds": 0}, "structure_from_the_learned_potentials": {"cell_angstrom": [10.5, 10.5, 30.0], "elements": "O O O Si O O Si O O Si Si Si O O Si Si O Si O Si O Si Si Si O O Si O Si O O O Si Si O O Si O O Si O O Si O O O O O O O O O O Si O Si Si O O Si O O O O O O O O Si O O O O O O O Hf Hf Hf Hf Hf Hf O Hf O Hf O O O O Hf O Hf O O O Hf O O Hf O O O O O O Hf Hf O O O O Hf Hf O O O O O O O O O O Hf O O O O O Hf Hf Hf Hf O Hf O Hf O O O O O Hf P P P O O P O O O O O O O P O O O O O O O O Dy O Dy P", "tags": "10010000100000111011110111110010001010000100001011110011000110000111010121122221211111121222112222112211111121212121211121222121221122221212122111111111111111111111111111", "positions_angstrom": [[9.97, 10.396, 10.807], [1.394, 6.51, 7.381], [8.62, 4.161, 5.124], [0.455, 6.321, 10.874], [8.257, 10.079, 8.663], [5.277, 7.773, 5.595], [3.845, 8.242, 6.163], [9.301, 0.424, 6.562], [5.118, 8.323, 10.157], [4.896, 7.31, 8.874], [1.675, 0.043, 8.749], [8.517, 4.153, 8.252], [9.757, 8.275, 7.295], [2.667, 0.768, 7.712], [8.448, 10.063, 10.301], [6.974, 2.229, 11.011], [5.646, 2.358, 11.932], [6.628, 7.547, 6.449], [4.315, 5.946, 9.565], [2.641, 0.124, 11.762], [4.033, 2.213, 9.851], [6.734, 7.889, 14.077], [4.367, 3.67, 6.166], [4.736, 8.282, 11.752], [8.15, 8.59, 10.961], [10.226, 4.889, 11.122], [8.607, 4.758, 11.105], [10.34, 7.342, 12.002], [2.022, 5.938, 5.998], [6.277, 7.185, 8.016], [5.939, 8.492, 12.822], [3.202, 4.806, 6.032], [3.911, 0.792, 6.702], [8.727, 9.536, 7.213], [6.532, 2.589, 9.478], [3.847, 7.892, 7.767], [8.729, 7.546, 12.061], [3.892, 2.138, 5.744], [4.679, 3.568, 7.756], [0.535, 7.675, 8.102], [0.061, 2.708, 6.292], [8.01, 3.341, 11.579], [7.195, 4.681, 5.794], [7.486, 8.92, 6.382], [1.434, 8.998, 8.345], [0.747, 5.16, 5.282], [8.32, 7.884, 13.629], [3.81, 9.864, 5.921], [0.022, 7.026, 9.486], [7.498, 0.699, 10.966], [6.731, 8.569, 15.5], [3.165, 1.594, 12.206], [7.202, 4.192, 7.332], [10.064, 4.243, 5.943], [8.023, 6.079, 11.859], [3.58, 5.698, 11.012], [5.148, 2.332, 8.684], [7.341, 6.294, 5.733], [0.371, 0.977, 8.548], [4.126, 2.618, 11.417], [2.318, 0.081, 10.198], [2.702, 7.331, 5.409], [9.688, 4.899, 7.395], [8.979, 2.593, 8.368], [5.714, 4.137, 5.316], [2.025, 6.086, 10.898], [3.757, 4.194, 11.565], [8.166, 4.95, 9.572], [9.943, 1.676, 7.417], [4.188, 6.781, 12.056], [5.21, 1.019, 7.698], [3.7, 9.459, 12.095], [9.901, 0.825, 24.876], [9.53, 2.265, 19.952], [8.127, 10.342, 19.566], [1.152, 3.218, 22.86], [2.904, 4.635, 23.342], [1.152, 1.972, 24.448], [8.158, 7.217, 24.451], [1.205, 3.984, 16.862], [6.404, 4.636, 23.341], [6.118, 0.322, 19.609], [9.018, 0.155, 17.314], [8.009, 8.519, 20.624], [4.75, 4.495, 19.344], [2.968, 5.614, 19.29], [1.39, 4.121, 18.892], [8.163, 8.466, 22.869], [9.838, 4.529, 16.593], [1.154, 5.746, 23.061], [9.905, 9.881, 23.354], [1.155, 8.467, 22.868], [0.978, 3.18, 20.64], [2.153, 6.682, 20.704], [9.908, 8.513, 24.831], [2.903, 8.515, 24.824], [8.153, 1.97, 24.446], [2.902, 3.268, 24.817], [7.073, 7.808, 18.786], [8.149, 3.532, 20.705], [9.902, 3.266, 24.822], [4.653, 0.497, 23.058], [1.337, 1.28, 20.029], [6.416, 9.697, 21.207], [2.64, 9.606, 21.04], [4.599, 9.653, 18.814], [2.909, 0.088, 19.278], [6.229, 6.092, 19.6], [4.655, 5.75, 23.053], [4.496, 6.902, 18.878], [6.401, 3.266, 24.812], [2.861, 4.054, 21.067], [2.901, 9.883, 23.35], [8.005, 4.244, 17.046], [2.908, 6.072, 24.87], [6.39, 4.484, 21.255], [8.155, 0.493, 23.062], [9.934, 4.417, 21.228], [7.748, 2.324, 17.35], [7.772, 4.716, 18.994], [2.903, 0.827, 24.873], [3.843, 7.074, 16.007], [1.151, 0.495, 23.063], [4.651, 3.223, 22.858], [6.403, 9.884, 23.35], [9.95, 9.587, 21.135], [6.405, 6.073, 24.869], [4.234, 1.445, 19.914], [8.159, 3.218, 22.86], [8.156, 5.746, 23.058], [9.973, 0.494, 19.204], [4.807, 3.174, 20.769], [4.652, 1.973, 24.442], [4.656, 7.219, 24.448], [9.904, 6.071, 24.874], [9.905, 4.633, 23.346], [7.765, 0.716, 15.336], [1.155, 7.218, 24.452], [0.991, 9.254, 18.785], [6.406, 8.515, 24.822], [2.577, 0.544, 17.298], [4.654, 8.472, 22.866], [6.401, 0.826, 24.87], [1.154, 8.32, 20.866], [10.36, 0.456, 12.277], [1.407, 1.154, 16.496], [6.057, 5.259, 15.312], [6.474, 0.224, 17.496], [0.734, 0.139, 15.619], [3.334, 5.67, 15.903], [1.907, 2.433, 15.765], [6.642, 2.142, 20.353], [9.986, 7.526, 19.482], [2.019, 5.292, 15.248], [0.442, 1.837, 17.541], [1.274, 10.267, 12.545], [10.054, 8.084, 16.937], [0.325, 7.833, 18.192], [3.157, 4.91, 17.252], [10.419, 1.916, 12.312], [4.553, 4.814, 15.211], [9.446, 10.198, 13.229], [6.903, 6.969, 21.151], [6.422, 5.804, 16.723], [1.469, 6.84, 18.058], [6.989, 4.077, 15.178], [9.316, 9.543, 15.259], [6.244, 6.3, 14.209], [5.474, 8.273, 17.338], [7.71, 0.86, 16.824]]}, "structure_after_r2SCAN": {"cell_angstrom": [10.5, 10.5, 30.0], "elements": "O O O Si O O Si O O Si Si Si O O Si Si O Si O Si O Si Si Si O O Si O Si O O O Si Si O O Si O O Si O O Si O O O O O O O O O O Si O Si Si O O Si O O O O O O O O Si O O O O O O O Hf Hf Hf Hf Hf Hf O Hf O Hf O O O O Hf O Hf O O O Hf O O Hf O O O O O O Hf Hf O O O O Hf Hf O O O O O O O O O O Hf O O O O O Hf Hf Hf Hf O Hf O Hf O O O O O Hf P P P O O P O O O O O O O P O O O O O O O O Dy O Dy P", "tags": "10010000100000111011110111110010001010000100001011110011000110000111010121122221211111121222112222112211111121212121211121222121221122221212122111111111111111111111111111", "positions_angstrom": [[9.96, 10.361, 10.787], [1.394, 6.51, 7.381], [8.62, 4.161, 5.124], [0.439, 6.32, 10.885], [8.257, 10.079, 8.663], [5.277, 7.773, 5.595], [3.845, 8.242, 6.163], [9.301, 0.424, 6.562], [5.086, 8.349, 10.139], [4.896, 7.31, 8.874], [1.675, 0.043, 8.749], [8.517, 4.153, 8.252], [9.757, 8.275, 7.295], [2.667, 0.768, 7.712], [8.43, 10.043, 10.298], [6.966, 2.214, 11.011], [5.634, 2.338, 11.928], [6.628, 7.547, 6.449], [4.311, 5.951, 9.568], [2.6, 0.141, 11.768], [4.03, 2.214, 9.848], [6.64, 7.939, 14.043], [4.367, 3.67, 6.166], [4.69, 8.304, 11.724], [8.126, 8.572, 10.955], [10.21, 4.888, 11.133], [8.595, 4.744, 11.11], [10.302, 7.335, 12.013], [2.022, 5.938, 5.998], [6.277, 7.185, 8.016], [5.906, 8.556, 12.764], [3.202, 4.806, 6.032], [3.911, 0.792, 6.702], [8.727, 9.536, 7.213], [6.531, 2.584, 9.479], [3.847, 7.892, 7.767], [8.689, 7.529, 12.065], [3.892, 2.138, 5.744], [4.679, 3.568, 7.756], [0.535, 7.675, 8.102], [0.061, 2.708, 6.292], [7.999, 3.327, 11.58], [7.195, 4.681, 5.794], [7.486, 8.92, 6.382], [1.434, 8.998, 8.345], [0.747, 5.16, 5.282], [8.237, 7.903, 13.622], [3.81, 9.864, 5.921], [0.03, 7.026, 9.49], [7.487, 0.683, 10.964], [6.6, 8.641, 15.458], [3.146, 1.603, 12.206], [7.202, 4.192, 7.332], [10.064, 4.243, 5.943], [7.995, 6.058, 11.873], [3.569, 5.701, 11.01], [5.148, 2.332, 8.684], [7.341, 6.294, 5.733], [0.371, 0.977, 8.548], [4.119, 2.618, 11.413], [2.296, 0.091, 10.204], [2.702, 7.331, 5.409], [9.688, 4.899, 7.395], [8.979, 2.593, 8.368], [5.714, 4.137, 5.316], [2.01, 6.078, 10.917], [3.766, 4.199, 11.564], [8.166, 4.945, 9.575], [9.943, 1.676, 7.417], [4.17, 6.799, 12.044], [5.21, 1.019, 7.698], [3.642, 9.459, 12.097], [9.488, 0.929, 24.818], [9.14, 2.405, 19.902], [7.75, 10.506, 19.517], [0.739, 3.322, 22.802], [2.492, 4.74, 23.284], [0.739, 2.077, 24.39], [7.745, 7.322, 24.393], [0.834, 4.255, 16.788], [5.991, 4.741, 23.283], [5.739, 0.466, 19.535], [8.67, 0.246, 17.261], [7.615, 8.665, 20.566], [4.355, 4.634, 19.286], [2.608, 5.788, 19.229], [1.03, 4.302, 18.817], [7.75, 8.571, 22.811], [9.436, 4.716, 16.556], [0.741, 5.85, 23.003], [9.492, 9.986, 23.296], [0.742, 8.571, 22.81], [0.589, 3.34, 20.564], [1.798, 6.831, 20.659], [9.495, 8.618, 24.773], [2.49, 8.62, 24.766], [7.74, 2.075, 24.388], [2.488, 3.372, 24.758], [6.712, 7.952, 18.726], [7.748, 3.662, 20.649], [9.489, 3.371, 24.764], [4.24, 0.601, 23.0], [0.956, 1.436, 19.984], [6.014, 9.826, 21.132], [2.241, 9.737, 20.99], [4.221, 9.809, 18.717], [2.541, 0.236, 19.238], [5.858, 6.228, 19.525], [4.242, 5.854, 22.995], [4.14, 7.067, 18.812], [5.988, 3.371, 24.754], [2.464, 4.186, 21.02], [2.488, 9.988, 23.292], [7.624, 4.35, 16.998], [2.495, 6.177, 24.812], [5.987, 4.614, 21.198], [7.742, 0.598, 23.004], [9.53, 4.549, 21.172], [7.422, 2.418, 17.284], [7.377, 4.822, 18.93], [2.49, 0.931, 24.814], [3.526, 7.3, 15.956], [0.738, 0.599, 23.005], [4.238, 3.328, 22.8], [5.99, 9.989, 23.292], [9.546, 9.69, 21.086], [5.992, 6.178, 24.811], [3.861, 1.57, 19.886], [7.746, 3.322, 22.802], [7.743, 5.851, 23.0], [9.598, 0.651, 19.141], [4.41, 3.314, 20.714], [4.239, 2.077, 24.384], [4.243, 7.324, 24.39], [9.491, 6.176, 24.816], [9.492, 4.737, 23.288], [7.458, 0.825, 15.264], [0.742, 7.323, 24.394], [0.636, 9.402, 18.718], [5.993, 8.62, 24.764], [2.196, 0.817, 17.303], [4.241, 8.576, 22.808], [5.988, 0.931, 24.812], [0.766, 8.45, 20.81], [10.333, 0.481, 12.232], [1.019, 1.39, 16.488], [5.704, 5.386, 15.272], [6.128, 0.328, 17.406], [0.406, 0.35, 15.602], [2.987, 5.909, 15.841], [1.508, 2.673, 15.752], [6.245, 2.283, 20.284], [9.631, 7.663, 19.39], [1.653, 5.579, 15.2], [0.014, 2.033, 17.508], [1.23, 10.282, 12.552], [9.749, 8.227, 16.848], [-0.016, 7.986, 18.122], [2.83, 5.12, 17.174], [10.428, 1.937, 12.197], [4.179, 5.057, 15.098], [9.371, 10.289, 13.187], [6.548, 7.085, 21.077], [6.046, 5.937, 16.686], [1.127, 6.987, 17.99], [6.549, 4.135, 15.182], [9.047, 9.68, 15.2], [6.06, 6.387, 14.175], [5.164, 8.439, 17.251], [7.378, 0.957, 16.75]]}, "notes_on_the_results": {"known_limit": "Where our DFT code holds a lanthanide's 4f shell in the core, it uses pslibrary's PAW files with an added f projector. That projector was set by agreement with VASP, so a repeat in VASP isn't wholly independent. "}, "run_times": ["melt and quench of 2 cells with the learned potential PET-MAD, 64 runs (170 atoms): 3,767 to 6,128 s each on 4 vCPUs (AMD EPYC).", "r²SCAN relaxation in our DFT code, 128 runs (170 atoms): 126 to 942 s each on 16 vCPUs (AMD EPYC, Intel Xeon).", "HSE06 single point in our DFT code, 4 runs (170 atoms): 458 to 932 s each on 16 vCPUs (AMD EPYC, Intel Xeon)."]}